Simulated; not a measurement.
{"material": "I4/mmm WSi₂(001) on I-42m V₃S(110)", "family": "joints between two conductors", "design": {"substrate": "V3S", "film": "WSi2", "fit": 1}, "method": "One abrupt interface between two stoichiometric slabs in vacuum, at 0 K, with the film strained to the substrate. Indices are on the axes of each space group's standard setting. Each crystal was relaxed beforehand in r²SCAN+rVV10 in VASP. The learned potential PET-MAD ranked its faces and endings, and with D3 chose the arrangement, and but for magnetic metals and some other magnets set the film's thinning and inner displacements and each slab's far face, which DFT holds as they are. r²SCAN+rVV10 in our DFT code (PAW, 480 eV, dipole correction) relaxed up to 6 Å on each side of the interface, and the same atoms of each slab alone, for up to three pairs of endings. The values are those of the pair with the highest work of separation less the cost of its two cuts, which is the potential's less what the bare slabs gain in DFT.", "check_against_measurements": {"summary": "The works were compared with published values for 30 pairs. The 6 pairs of solid elements, whose values rest on estimated surface energies, were 0.27 J/m² off (root mean square), but the 24 of a metal on a carbide, nitride or boride, mostly measured as liquid drops and then raised by 28% (the median by which the solid metals' calculated surface energies exceed their liquids' measured surface tensions), were 1.3 J/m² too high on average, and their differences hardly beat predicting none (1.15 against 1.26 J/m²). The work functions of 41 faces, nearly all of elements, were 0.31 eV off, and 0.11 eV too low on average. Works between other compounds, and the distance, are unchecked. About a fifth of the library was added after this comparison: most of its magnets, ordered alloys and semimetals, every crystal of over 24 atoms, and those with Pr, Nd or a noble gas.", "properties": {"work of separation": {"bar": "missed, with an error in a change of 1.18 J/m², against a bar of 0.45 and 1.44 for predicting no change", "least_change_taken_as_resolved": "1.45 J/m²"}, "contact potential": {"bar": "missed, with an error in a change of 0.41 eV, against a bar of 0.30 and 0.82 for predicting no change", "least_change_taken_as_resolved": "0.45 eV"}}}, "warnings": ["Nothing tests how far the two crystals would react in time, or whether this interface could be grown. Other faces, endings or oxygen contents can give very different values."], "substrate": {"formula": "V3S", "space_group": "I-42m", "lattice_lengths_A": [9.382, 9.382, 4.521], "face": "(110)", "cells_in_the_ending": 1, "outer_planes_before_relaxing": "V₃, S₂ at 0.7 Å, V at 1.4 Å, V₄ at 2.7 Å", "on_the_relaxed_bare_face": "each element's outermost atom lies at a depth of 0.0 Å for V and 0.1 Å for S", "bare_work_function_eV": 3.57}, "film": {"formula": "WSi2", "space_group": "I4/mmm", "lattice_lengths_A": [3.204, 3.204, 7.795], "face": "(001)", "cells_in_the_ending": 1, "outer_planes_before_relaxing": "Si, W at 1.3 Å, Si at 2.6 Å", "on_the_relaxed_bare_face": "each element's outermost atom lies at a depth of 0.0 Å for Si and 1.3 Å for W", "note": "The lattice lengths are the unstrained crystal's, and the bare levels the strained film's.", "bare_work_function_eV": 4.65}, "fit": "3 cells of WSi₂(001) on 1 of V₃S(110), with [110] along [001], in 30.0 Å² and 59 atoms; the film is strained by −0.2% and −2.4% in the plane and +0.7% along its normal", "values": {"work_of_separation_J_per_m2": 3.86, "shortest_distance_across_A": 2.39, "contact_potential_eV": 1.08}, "standard_errors": {}, "definitions": {"work_of_separation_J_per_m2": "The energy to part the interface into two relaxed slabs, with the film still strained.", "shortest_distance_across_A": "The shortest distance between an atom of the substrate and one of the film.", "contact_potential_eV": "The film's work function less the substrate's, on the bare faces that join."}, "search": ["the learned potential PET-MAD, with D3's dispersion, relaxed 32 placings, and has a work of separation of 3.98 J/m² for this one", "V₃S ends, before relaxing and in one cell of its face, in V₃, S₂ at 0.7 Å, V at 1.4 Å, V₄ at 2.7 Å", "WSi₂ ends, before relaxing and in one cell of its face, in Si, W at 1.3 Å, Si at 2.6 Å"], "other_endings": [], "bonding": "shortest distance across 2.39 Å (Si–V, the film's atom first); contacts within 1.17 times their covalent radii and 0.7 Å of both atoms' shortest: Si–V 26.7 per nm² at 2.39–2.87 Å", "structure": {"cell_A": [[4.521, 0.0, 0.0], [2.261, 6.634, 0.0], [0.0, 0.0, 38.4]], "symbols": "V V V S S V V V V V V S S V V V V V V S S V V V V V V S S V V V Si W Si Si W Si Si W Si Si W Si Si W Si Si W Si Si W Si Si W Si Si W Si", "substrate_atoms": 32, "positions_from_the_learned_potential_A": [[5.49, 6.63, 7.43], [2.3, 2.43, 7.73], [4.56, 4.2, 7.74], [4.58, 1.86, 7.56], [2.32, 4.76, 7.56], [3.44, 6.63, 8.53], [3.38, 1.24, 9.77], [5.64, 5.39, 9.77], [1.06, 2.59, 9.78], [3.31, 4.04, 9.79], [3.49, 6.63, 11.0], [2.28, 4.74, 11.73], [4.54, 1.9, 11.72], [4.52, 4.26, 12.13], [2.26, 2.37, 12.13], [3.43, 0.0, 12.41], [3.43, 6.63, 13.73], [4.54, 2.39, 14.01], [2.23, 4.3, 14.05], [2.29, 1.91, 14.4], [4.49, 4.7, 14.56], [3.44, 0.02, 15.17], [1.07, 1.28, 16.3], [3.31, 5.54, 16.42], [3.43, 2.78, 16.2], [5.66, 4.08, 16.47], [3.42, 0.24, 17.72], [4.56, 4.93, 18.32], [2.2, 2.25, 18.07], [2.3, 4.45, 18.91], [4.48, 2.58, 18.68], [1.11, 0.3, 18.9], [3.63, 0.84, 30.97], [1.36, 0.85, 29.65], [3.62, 0.84, 28.41], [1.36, 0.84, 27.09], [3.62, 0.85, 25.79], [1.36, 0.84, 24.49], [3.63, 0.85, 23.14], [1.37, 0.85, 21.91], [3.57, 0.77, 20.44], [1.37, 3.06, 30.97], [3.62, 3.06, 29.65], [1.36, 3.06, 28.41], [3.62, 3.06, 27.09], [1.36, 3.06, 25.79], [3.62, 3.05, 24.48], [1.35, 3.05, 23.18], [3.6, 3.05, 21.84], [1.31, 3.04, 20.66], [3.63, 5.27, 30.97], [5.88, 5.27, 29.65], [3.62, 5.27, 28.41], [5.88, 5.27, 27.09], [3.62, 5.27, 25.79], [5.89, 5.27, 24.5], [3.64, 5.26, 23.21], [5.9, 5.27, 21.95], [3.66, 5.3, 20.74]], "relaxed_positions_A": [[5.49, 6.63, 7.43], [2.3, 2.43, 7.73], [4.56, 4.2, 7.74], [4.58, 1.86, 7.56], [2.32, 4.76, 7.56], [3.44, 6.63, 8.53], [3.38, 1.24, 9.77], [5.64, 5.39, 9.77], [1.06, 2.59, 9.78], [3.31, 4.04, 9.79], [3.49, 6.63, 11.0], [2.28, 4.74, 11.73], [4.54, 1.9, 11.72], [4.52, 4.26, 12.13], [2.26, 2.37, 12.13], [3.43, 0.0, 12.41], [3.43, 6.63, 13.73], [4.53, 2.38, 14.03], [2.25, 4.28, 14.04], [2.27, 1.91, 14.45], [4.52, 4.72, 14.5], [3.42, 0.01, 15.22], [1.05, 1.22, 16.34], [3.31, 5.46, 16.39], [3.41, 2.7, 16.32], [5.66, 4.0, 16.42], [3.39, 0.11, 17.78], [4.55, 4.76, 18.25], [2.19, 2.13, 18.16], [2.32, 4.35, 18.96], [4.5, 2.45, 18.84], [1.1, 0.13, 18.91], [3.63, 0.83, 31.05], [1.36, 0.83, 29.74], [3.62, 0.82, 28.49], [1.36, 0.82, 27.17], [3.62, 0.83, 25.87], [1.36, 0.82, 24.55], [3.61, 0.83, 23.21], [1.37, 0.82, 21.97], [3.48, 0.66, 20.41], [1.37, 3.04, 31.05], [3.62, 3.04, 29.74], [1.36, 3.04, 28.49], [3.62, 3.04, 27.17], [1.36, 3.04, 25.87], [3.61, 3.03, 24.55], [1.34, 3.02, 23.25], [3.57, 3.03, 21.86], [1.3, 3.02, 20.75], [3.63, 5.25, 31.05], [5.88, 5.25, 29.74], [3.62, 5.25, 28.49], [5.88, 5.25, 27.17], [3.62, 5.25, 25.87], [5.89, 5.26, 24.56], [3.65, 5.24, 23.27], [5.92, 5.25, 22.0], [3.7, 5.26, 20.8]], "largest_force_eV_per_A": 0.019}, "run_times": ["structure search with the learned potential PET-MAD and D3 (59 atoms): 103 s on 16 vCPUs (AMD EPYC).", "r²SCAN+rVV10 relaxation of a slab in our DFT code, 3 runs (27 to 59 atoms): 32 to 206 s each on 16 vCPUs (AMD EPYC).", "r²SCAN+rVV10 single point of a slab in our DFT code, 3 runs (27 to 59 atoms): 20 to 105 s each on 16 vCPUs (AMD EPYC)."]}